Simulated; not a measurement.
{"title": "A matched pair for the selective deposition of Mo: MoCl₅, with SiMe₂(NMe₂)₂ as the inhibitor, on Mo(110) and on HfO₂", "precursor": "MoCl₅ [molybdenum pentachloride]", "inhibitor": "SiMe₂(NMe₂)₂ [bis(dimethylamino)dimethylsilane]", "co-reactant": "H₂ [hydrogen]", "series": ["Selective deposition: MoCl₅ [molybdenum pentachloride], after each inhibitor, on two surfaces. The first is bare Mo(110), and the second is amorphous HfO₂ with 6.7 OH per nm²", "Selective deposition: MoCl₅ [molybdenum pentachloride], after SiMe₂(NMe₂)₂ [bis(dimethylamino)dimethylsilane], on two surfaces. The first is bare Mo(110), and the second is each member in turn"], "method": "Plane-wave PAW DFT, on periodic slabs. Learned potentials quenched any glass and proposed the poses and paths, and r²SCAN+rVV10 refined the lowest, so it gives the structures, bond lengths and charges. The other functionals' energies are single points on those structures, with hybrids only where the slab has a gap. A lower pose or path may exist, and only a few sorts of first reaction were searched. On a layer those were up to three sorts at what is left of the surface, and one attack on the inhibitor.", "known_errors": "Such calculations failed our test of whether they predict a measured selectivity. A kinetic rule, which we fixed beforehand, turned their energies into a call of growth on one surface, on the other, or with no selectivity. It was right for 22 of 50 published cases (44%), where always saying “no selectivity” is right for 25. Of the 25 selective cases it got 6 and had 3 backwards, and it called 9 of the other 25 selective. Where all the functionals agreed it was right for 19 of 38. On 24 further cases it got 11, as does that same guess. This tests the slabs, the energies and that rule together, and says nothing of any one energy's accuracy. The simpler comparisons of rates that are given here weren't tested themselves, and neither they nor the methods' agreement should be read as a forecast of whether or where a film grows. Each surface is one small, ideal patch, which is taken to stay as it is. A rate is that of the most reactive site that was found, however scarce, so a face with few such sites can seem as reactive as one with many. Steps, grain boundaries, dirt, later reactions, the precursor's decomposition in the gas and the growth of nuclei are left out, so a ratio of first steps' rates isn't a film's selectivity. This method's transition states missed our check against measurements: r²SCAN+rVV10 put 18 of 19, mostly of small molecules on silicon and metals, lower against the gas than experiments do, and was off by 0.38 eV on average (76% of their mean size, or 3.7 decades in a rate at 250 °C), and rev-vdW-DF2 by 0.30 eV (59%). A second check judged r²SCAN+rVV10's mean errors by pass marks that we fixed beforehand. Its measurements are mostly of small molecules, and its desorptions mostly of weakly bound ones, near 200 K. The 55 free-energy barriers to desorption from metals were 22% off, mostly too high, which passes, but is no better than guessing one value for all (rev-vdW-DF2 was 30% off, mostly too low, and misses). Without Au and Ag r²SCAN+rVV10's error is 32%, which would miss. The 31 on bare oxides and graphite were 18% off, which passes (rev-vdW-DF2 was 29% off, and misses). The 20 prefactors of desorption were 1.5 decades off, mostly too high, which only just passes, but is no better than guessing one value for all. The 16 free-energy barriers to a first reaction on metals were 26% off, mostly too low, which misses (rev-vdW-DF2 was 26% off, mostly too low, and misses). The 14 free-energy barriers to a layer's decomposition on metals were 51% off, mostly too high, which misses, and is no better than guessing one value for all (rev-vdW-DF2 was 50% off, and misses). The worst was four times too high, in a perfect layer that left its fragments no free site, and 3 more layers gave no value. The 10 chances that a precursor reacts at a collision were 4.2 decades off, too high in 8, which misses, and is no better than guessing one value for all (rev-vdW-DF2 was 4.0 decades off, too high in 8, and misses). About half of those references are our estimates from the dose that saturates a face, whereas the calculation is for its best site. The 12 chances that H₂ or CH₄ reacts at a collision with a metal were 1.6 decades off, too high in 12, which passes (rev-vdW-DF2 was 1.0 decades off, too high in 10, and passes). The 43 full layers' densities were 27% off, which misses. On metals the outcome was right for 42 of 43 molecules that react on heating, and 18 of 27 that leave whole, which misses. Another 5 of its slowest cases hadn't ended. No rate was checked for a precursor of Mo, Ru or Hf, on a native oxide, or for any precursor on a layer.", "definitions": "Energies are electronic ones, in eV, with no zero-point term. A binding energy, a top and a reaction energy count from the surface and the molecule apart, and are negative where they lie lower. A reaction's top is its highest saddle, or what stands in for one, and its products may lie higher still. Its barrier is that top above the whole molecule's bound state, as it's given. No barrier was searched between that state and the gas or a path's start, so the desorption barrier is taken as the binding's size. A reaction's values are those of the site where its path was followed, and its product may lie lower at another. A table of the fastest reaction's rates takes each method's own fastest at each temperature. But on a layer each reaction's way in from the gas was followed too, and gives the top where it's the harder step. A layer's loss counts from the intact layer, with any co-reactant apart. It's that of one of the better-held molecules, so a weaker one may go sooner, and the last ones later. A method that has no value for it is given r²SCAN+rVV10's in the fates. Those and the uptakes are a freshly dosed layer's, before any co-reactant. A star marks what is bound to the surface, and ·H a molecule or ligand that has taken up a hydrogen.", "rates": {"about": "Rates are by transition-state theory, from each named method's energies on r²SCAN+rVV10's structures, with a value for each temperature. The spread is the range of the methods' logarithms. rev-vdW-DF2 and optB88-vdW are close kin, so their agreement shows little. Gases are ideal, with their translation, rigid rotation, symmetry number and spin. Calculated vibrations are r²SCAN+rVV10's harmonic ones, of the whole molecule and of the surface's light atoms that it engages. A small imaginary one counts as real, and any under 50 cm⁻¹ is raised to that. Vibrations from the clean face are r²SCAN+rVV10's harmonic ones for the same sort of state without the inhibitor, so they leave out any entropy that crowding takes. Estimated vibrations come from a rule of ours, which turns a gas's rigid motions into soft vibrations and is fitted to calculated ones, so their prefactors are only typical ones. On 919 calculated states, most of them outside that fit, it misses the free energy's thermal part by 12% on average (about 13-fold in a rate at 280 °C), and by far more with bulky ligands, so it's shifted to match a like calculated state where there is one. Every site is taken to cover 0.2 nm², to match the calculated one, to ignore its neighbours and to trap each molecule that strikes it while it's empty. Desorption follows from that by detailed balance. “At once” marks a constant over kT/h, about 10¹³ s⁻¹, where this theory fails and no spread is given. A reaction's rate is how fast an unreacted site is converted for good, if that were its only reaction. A product can fall back until its by-product leaves, or until a further step uses it up, which is assumed to take a second. Only the time that a site spends unreacted is counted, so a rate can exceed that step's. A reaction with no barrier, whose product lies below the bound molecule, is taken straight from the gas, with no wait as that molecule, so its rate is an upper limit. A layer's group that leaves as a molecule counts as lost only once it's in the gas. An H atom that splits off an arriving molecule on a metal is assumed not to return. The rate includes the wait for a molecule, so it can't exceed the collisions, and methods that all reach that limit may still differ on the barrier. Tunnelling, other conformers and a weakly bound molecule's free gliding are left out, so the spread isn't the whole error. These are single steps on an ideal face, and not rates of growth.", "celsius": [250, 400, 550], "pressures_Pa": {"precursor": 10, "inhibitor": 100, "co-reactant": 100}}, "surfaces": {"Mo(110)": {"is": "bare Mo(110)", "work_function_eV": {"r²SCAN+rVV10": 4.74}}, "HfO₂": {"is": "amorphous HfO₂ with 6.7 OH per nm²", "note": "This is one patch of 1.2 nm² of one glass, whose sites differ from each other and from other patches'.", "slab's_band_edges_from_the_vacuum_eV": {"r²SCAN+rVV10": {"highest_filled": -5.69, "lowest_empty": -1.4}, "HSE06-D3(BJ)": {"highest_filled": -6.39, "lowest_empty": -1.07}}}}, "precursor_on_the_clean_surfaces": {"Mo(110)": {"cell": "1.12 nm², 64 atoms before the gas, 3×3 k-points and 510 eV", "doubts": ["Some of these results are doubtful; see the notes after them."], "whole_molecule": {"held_by": "4 bonds between its Mo and the face's Mo and 8 bonds between its Cl and the face's Mo", "shortest_distances_Å": {"its Mo to the face's Mo": 2.58, "its Cl to the face's Mo": 2.41}, "its_most_stretched_bond": "Mo–Cl, by 16%", "bader_charge_of_the_bound_molecule_e": -1.8, "binding_energy_eV": {"r²SCAN+rVV10": -6.78, "rev-vdW-DF2": -6.31, "optB88-vdW": -6.23, "spread": "0.55 eV (8%)"}, "vibrations": "calculated", "desorption": {"log10_prefactor_per_second_at_400_C": 17.4, "log10_rate_constant_per_second": {"r²SCAN+rVV10": [-46.6, -32.3, -23.3], "rev-vdW-DF2": [-42.0, -28.8, -20.4], "optB88-vdW": [-41.3, -28.2, -19.9], "spread": [5.3, 4.1, 3.4]}}}, "fastest_reaction_by_r²SCAN+rVV10_at_400_C": {"equation": "MoCl₅ → MoCl₄* + Cl*", "doubts": ["Some of these results are doubtful; see the notes after them."], "sort": "scission of its Mo–Cl bond", "bader_charge_of_the_gas's_atoms_at_its_end_e": -2.19, "reaction_energy_eV": {"r²SCAN+rVV10": -7.56, "rev-vdW-DF2": -6.98, "optB88-vdW": -6.85, "spread": "0.71 eV (9%)"}, "vibrations": "calculated", "notes_on_the_results": {"doubts": ["No barrier was found on the path to its product, so its rate is an upper limit."]}}, "notes_on_the_results": {"doubts": ["The search for poses also met a reacted state (MoCl₅ → MoCl₃* + Cl* + Cl*) at about -7.7 eV in r²SCAN+rVV10, below the bound molecule and every product on the surface that is given. No path to it is given, so the molecule may be held more firmly than these values and rates suggest."]}}, "HfO₂": {"cell": "1.19 nm², 105 atoms before the gas, 1×1 k-points and 540 eV", "doubts": ["Some of these results are doubtful; see the notes after them."], "whole_molecule": {"held_by": "1 bond between its Mo and the face's O, 2 bonds between its Cl and the face's Hf and 2 hydrogen bonds between its Cl and the face's H", "shortest_distances_Å": {"its Mo to the face's O": 1.77, "its Cl to the face's Hf": 2.7, "its Cl to the face's H": 2.26}, "its_most_stretched_bond": "Mo–Cl, by 14%", "bader_charge_of_the_bound_molecule_e": -0.58, "binding_energy_eV": {"r²SCAN+rVV10": -2.93, "rev-vdW-DF2": -2.46, "optB88-vdW": -2.71, "HSE06-D3(BJ)": -3.1, "ωB97M-V": -3.12, "spread": "0.66 eV (23%)"}, "vibrations": "calculated", "desorption": {"log10_prefactor_per_second_at_400_C": 17.8, "log10_rate_constant_per_second": {"r²SCAN+rVV10": [-9.3, -3.2, 0.6], "rev-vdW-DF2": [-4.7, 0.4, 3.5], "optB88-vdW": [-7.1, -1.5, 2.0], "HSE06-D3(BJ)": [-10.8, -4.4, -0.4], "ωB97M-V": [-11.0, -4.6, -0.5], "spread": [6.3, 5.0, 4.0]}}}, "fastest_reaction_by_r²SCAN+rVV10_at_400_C": {"equation": "O–H* + MoCl₅ → O–MoCl₄* + HCl", "doubts": ["Some of these results are doubtful; see the notes after them."], "sort": "exchange of its Cl with the face's O–H", "lengths_at_its_top_Å": {"O–H, parting": 2.71, "H–Cl, forming": 1.29, "Mo–O, forming": 1.71}, "reaction_energy_with_the_by_product_in_the_gas_eV": {"r²SCAN+rVV10": -1.57, "rev-vdW-DF2": -1.34, "optB88-vdW": -1.49, "HSE06-D3(BJ)": -1.96, "ωB97M-V": -1.87, "spread": "0.62 eV (39%)"}, "the_same_with_the_product_settled_to_a_lower_form_which_the_rates_do_not_use_eV": {"r²SCAN+rVV10": -2.19, "rev-vdW-DF2": -1.84, "optB88-vdW": -2.0, "HSE06-D3(BJ)": -2.39, "ωB97M-V": -2.46, "spread": "0.62 eV (28%)"}, "desorption_barrier_of_the_by_product_eV": {"r²SCAN+rVV10": 0.6, "rev-vdW-DF2": 0.53, "optB88-vdW": 0.63, "HSE06-D3(BJ)": 0.62, "ωB97M-V": 0.54, "spread": "0.10 eV (17%)"}, "vibrations": "calculated and estimated", "notes_on_the_results": {"doubts": ["Its saddle is very loose, or another motion's."]}}, "other_reactions": [{"r²SCAN+rVV10": {"reaction_energy_eV": -3.57}}], "notes_on_the_results": {"doubts": ["The face has rearranged under the bound molecule, in that 1 of its Hf–O and 1 of its O–H bonds parted. The binding includes that, and no barrier to it was searched for.", "D3's coefficients for Mo switch near these structures, by a step of about 0.10 eV for each such atom, so HSE06-D3(BJ)'s values are less sure."]}}}, "inhibitor_on_the_clean_surfaces": {"Mo(110)": {"cell": "1.12 nm², 64 atoms before the gas, 3×3 k-points and 510 eV", "doubts": ["Some of these results are doubtful; see the notes after them."], "whole_molecule": {"held_by": "2 bonds between its N and the face's Mo, 2 bonds between its Si and the face's Mo and 2 bonds between its C and the face's Mo", "shortest_distances_Å": {"its N to the face's Mo": 2.25, "its Si to the face's Mo": 2.76, "its C to the face's Mo": 2.63}, "its_most_stretched_bond": "Si–N, by 16%", "bader_charge_of_the_bound_molecule_e": -0.75, "binding_energy_eV": {"r²SCAN+rVV10": -1.84, "rev-vdW-DF2": -1.55, "optB88-vdW": -1.46, "spread": "0.38 eV (21%)"}, "vibrations": "calculated", "desorption": {"log10_prefactor_per_second_at_400_C": 21.1, "log10_rate_constant_per_second": {"r²SCAN+rVV10": [3.5, 7.4, 9.9], "rev-vdW-DF2": [6.2, 9.6, 11.7], "optB88-vdW": [7.1, 10.3, 12.2], "spread": [3.6, 2.9, 2.3]}}}, "fastest_reaction_by_r²SCAN+rVV10_at_400_C": {"equation": "SiMe₂(NMe₂)₂ → C₆H₁₇N₂Si* + H*, by C–H scission", "doubts": ["Some of these results are doubtful; see the notes after them."], "sort": "scission of one of its C–H bonds", "lengths_at_its_top_Å": {"C–H, parting": 1.44}, "bader_charge_of_the_gas's_atoms_at_its_end_e": -1.15, "reaction_energy_eV": {"r²SCAN+rVV10": -2.79, "rev-vdW-DF2": -2.43, "optB88-vdW": -2.37, "spread": "0.42 eV (15%)"}, "vibrations": "calculated and estimated", "log10_prefactor_per_second_at_400_C": 13.3, "notes_on_the_results": {"doubts": ["Its reaction energy is that of a lower form of the product, to which no way was calculated."]}}, "other_reactions": [{"equation": "SiMe₂(NMe₂)₂ → SiMe₂(NMe₂)* + NMe₂*", "doubts": ["Some of these results are doubtful; see the notes after them."], "r²SCAN+rVV10": {"reaction_energy_eV": -2.49}, "notes_on_the_results": {"doubts": ["At 400 °C its product mostly falls back.", "On its path the molecule comes near its periodic image, so the values include that contact."]}}], "notes_on_the_results": {"doubts": ["The bound molecule comes within 3.0 Å of its periodic image, so its energy includes that contact."]}}, "HfO₂": {"cell": "1.19 nm², 105 atoms before the gas, 1×1 k-points and 540 eV", "whole_molecule": {"held_by": "1 bond between its N and the face's Hf", "shortest_distances_Å": {"its N to the face's Hf": 2.64}, "its_most_stretched_bond": "Si–N, by 5%", "bader_charge_of_the_bound_molecule_e": 0.03, "binding_energy_eV": {"r²SCAN+rVV10": -1.23, "rev-vdW-DF2": -0.95, "optB88-vdW": -1.27, "HSE06-D3(BJ)": -1.35, "ωB97M-V": -1.39, "spread": "0.44 eV (36%)"}, "vibrations": "calculated", "desorption": {"log10_prefactor_per_second_at_400_C": 19.6, "log10_rate_constant_per_second": {"r²SCAN+rVV10": [9.3, 11.6, 13.1], "rev-vdW-DF2": [12.0, "at once", "at once"], "optB88-vdW": [9.0, 11.4, 12.9], "HSE06-D3(BJ)": [8.1, 10.7, 12.3], "ωB97M-V": [7.8, 10.5, 12.1], "spread": [4.2, null, null]}}}, "fastest_reaction_by_r²SCAN+rVV10_at_400_C": {"equation": "O–H* + SiMe₂(NMe₂)₂ → O–SiMe₂(NMe₂)* + HNMe₂", "sort": "exchange of its NMe₂ with the face's O–H", "lengths_at_its_top_Å": {"O–H, parting": 1.02, "H–N, forming": 1.61, "Si–O, forming": 2.42}, "reaction_energy_with_the_by_product_in_the_gas_eV": {"r²SCAN+rVV10": -1.39, "rev-vdW-DF2": -1.27, "optB88-vdW": -1.4, "HSE06-D3(BJ)": -1.47, "ωB97M-V": -1.35, "spread": "0.20 eV (14%)"}, "desorption_barrier_of_the_by_product_eV": {"r²SCAN+rVV10": 0.76, "rev-vdW-DF2": 0.74, "optB88-vdW": 0.87, "HSE06-D3(BJ)": 0.85, "ωB97M-V": 0.75, "spread": "0.13 eV (17%)"}, "vibrations": "calculated", "log10_prefactor_per_second_at_400_C": 10.9}, "other_reactions": [{"equation": "SiMe₂(NMe₂)₂ → SiMe₂(NMe₂)* + NMe₂*", "doubts": ["Some of these results are doubtful; see the notes after them."], "r²SCAN+rVV10": {"reaction_energy_eV": -0.83}, "notes_on_the_results": {"doubts": ["At 400 °C its product mostly falls back.", "Its reaction energy is that of a lower form of the product, to which no way was calculated."]}}]}}, "inhibitor_layers": {"Mo(110)": {"form": "a layer of SiC₆H₁₇N₂ from SiMe₂(NMe₂)₂, held by C–Mo and N–Mo bonds (SiMe₂(NMe₂)₂ → SiC₆H₁₇N₂* + ½ H₂)", "doubts": ["Some of these results are doubtful; see the notes after them."], "molecules_in_the_cell": 3, "molecules_per_nm2": 2.0, "height_Å": 5.6, "bonds_to_the_face": {"C–Mo": {"for_each_molecule": 2.3, "mean_Å": 2.39}, "N–Mo": {"for_each_molecule": 1.7, "mean_Å": 2.5}}, "share_of_the_face_hidden_from_above": 0.94, "widest_opening_from_above_Å": 1.3, "widest_opening_with_one_missing_Å": 5.2, "energy_of_adding_the_first_eV": {"r²SCAN+rVV10": -2.08, "rev-vdW-DF2": -1.85, "optB88-vdW": -1.8, "spread": "0.28 eV (13%)"}, "loss_by_heat": {"equation": "C₆H₁₇N₂Si* → CH₂* + C₅H₁₅N₂Si*", "doubts": ["Only the scission of one of each molecule's Si–C bonds was searched. Its other bonds may part far sooner.", "Some of these results are doubtful; see the notes after them."], "reaction_energy_eV": {"r²SCAN+rVV10": -0.36, "rev-vdW-DF2": -0.3, "optB88-vdW": -0.18, "spread": "0.18 eV (50%)"}, "vibrations": "calculated and estimated", "log10_rate_of_crossing_its_top_per_molecule_per_second": {"r²SCAN+rVV10": [10.7, 11.2, 11.5], "rev-vdW-DF2": [11.1, 11.5, 11.7], "optB88-vdW": [10.3, 10.9, 11.2], "spread": [0.8, 0.6, 0.5]}, "notes_on_the_results": {"doubts": ["By r²SCAN+rVV10 at 400 °C its product mostly falls back, so its rate of crossing is an upper limit on its decomposing by this path.", "In C₆H₁₇N₂Si* → CH₂* + C₅H₁₅N₂Si* nothing was followed to the gas. Its products lie where the path ended, which may be far above their lowest places. So the molecule may decompose nearly as fast as it crosses that top."]}}, "notes_on_the_results": {"doubts": ["The program warned of the cell with 4 molecules (density in vacuum)."]}}, "HfO₂": {"form": "a layer of SiC₄H₁₂N from SiMe₂(NMe₂)₂, held by Si–O bonds, in place of some of the face's H (SiMe₂(NMe₂)₂ + H* → SiC₄H₁₂N* + C₂H₇N)", "molecules_in_the_cell": 2, "molecules_per_nm2": 1.7, "height_Å": 3.8, "bonds_to_the_face": {"Si–O": {"for_each_molecule": 1.0, "mean_Å": 1.63}}, "hydrogen_bonds": {"the face's O–H to its N": {"for_each_molecule": 1.0, "mean_Å": 1.73}}, "share_of_the_face_hidden_from_above": 0.65, "widest_opening_from_above_Å": 3.9, "widest_opening_with_one_missing_Å": 8.4, "face's_protons_left_in_the_cell": {"O–H": 6}, "energy_of_adding_the_first_eV": {"r²SCAN+rVV10": -1.39, "rev-vdW-DF2": -1.26, "optB88-vdW": -1.4, "HSE06-D3(BJ)": -1.47, "ωB97M-V": -1.35, "spread": "0.21 eV (15%)"}, "loss_by_heat": {"equation": "C₄H₁₂NOSi* + H* → C₄H₁₃NOSi", "note": "In r²SCAN+rVV10 its top is crossed far faster than this, and the rate is set by the escape of what leaves.", "reaction_energy_with_the_by_product_adsorbed_eV": {"r²SCAN+rVV10": 0.96, "rev-vdW-DF2": 1.02, "optB88-vdW": 0.99, "HSE06-D3(BJ)": 0.99, "ωB97M-V": 0.86, "spread": "0.16 eV (17%)"}, "reaction_energy_with_the_by_product_in_the_gas_eV": {"r²SCAN+rVV10": 2.64, "rev-vdW-DF2": 2.44, "optB88-vdW": 2.71, "HSE06-D3(BJ)": 2.67, "ωB97M-V": 2.68, "spread": "0.27 eV (10%)"}, "vibrations": "calculated", "log10_rate_per_molecule_per_second": {"r²SCAN+rVV10": [-5.6, -0.2, 3.3], "rev-vdW-DF2": [-3.6, 1.4, 4.4], "optB88-vdW": [-6.2, -0.6, 2.9], "HSE06-D3(BJ)": [-5.9, -0.3, 3.1], "ωB97M-V": [-6.0, -0.4, 3.1], "spread": [2.6, 2.0, 1.5]}}, "loss_by_H₂": {"equation": "C₄H₁₂NOSi* + H₂ → C₄H₁₃NOSi + H*", "reaction_energy_with_the_by_product_in_the_gas_eV": {"r²SCAN+rVV10": 2.49, "rev-vdW-DF2": 2.38, "optB88-vdW": 2.64, "HSE06-D3(BJ)": 2.46, "ωB97M-V": 2.4, "spread": "0.26 eV (10%)"}, "vibrations": "calculated", "log10_rate_per_molecule_per_second": {"r²SCAN+rVV10": [-14.7, -9.4, -6.4], "rev-vdW-DF2": [-13.7, -8.7, -6.2], "optB88-vdW": [-16.2, -10.5, -7.0], "HSE06-D3(BJ)": [-14.4, -9.1, -6.0], "ωB97M-V": [-13.8, -8.9, -6.4], "spread": [2.5, 1.8, 1.0]}}}}, "precursor_on_a_full_layer": {"Mo(110)": {"note": "These take the layer as given, though r²SCAN+rVV10 doesn't show it to stay at 250 or 400 or 550 °C.", "cell": "1.54 nm², with 166 atoms in the slab and its layer, 2×2 k-points and a cutoff of 510 eV", "doubts": ["Some of these results are doubtful; see the notes after them."], "not_searched": ["No further reaction was searched, since in the learned potential the precursor reacts freely with the face itself."], "whole_molecule": {"held_by": "the charge that it has traded with the surface, with no bond or hydrogen bond, going by distances", "shortest_distances_Å": {"its Mo to an inhibitor's H": 2.69}, "height_of_its_Mo_above_the_undisturbed_layer's_highest_heavy_atom_Å": 1.2, "bader_charge_of_the_bound_molecule_e": -1.0, "binding_energy_eV": {"r²SCAN+rVV10": -2.78, "rev-vdW-DF2": -2.24, "optB88-vdW": -2.51, "spread": "0.54 eV (19%)"}, "vibrations": "estimated", "desorption": {"log10_prefactor_per_second_at_400_C": 16.8, "log10_rate_constant_per_second": {"r²SCAN+rVV10": [-8.6, -2.9, 0.7], "rev-vdW-DF2": [-3.3, 1.2, 4.0], "optB88-vdW": [-6.0, -0.8, 2.4], "spread": [5.3, 4.1, 3.3]}}}, "fastest_reaction_by_r²SCAN+rVV10_at_400_C": {"doubts": ["Its top is a structure with a sum of its reacting bonds' lengths held where, in DFT's own scan along that, the force on its spring changed sign.", "Some of these results are doubtful; see the notes after them."], "sort": "scission of its Mo–Cl bond", "lengths_at_its_top_Å": {"Mo–Cl, parting": 3.26}, "reaction_energy_eV": {"r²SCAN+rVV10": -6.41, "rev-vdW-DF2": -5.94, "optB88-vdW": -6.0, "spread": "0.47 eV (7%)"}, "vibrations": "from the clean face and estimated", "notes_on_the_results": {"doubts": ["A constrained structure stands in for its transition state, so its rate is rough.", "The search moved inhibitors by up to 2.6 Å across the face, and the energies include that. No barrier to those moves was calculated, so the layer may block more than this shows.", "Other bonds changed too, or an inhibitor was pushed up, and the energies include that."]}}, "other_reactions": [{"equation": "MoCl₅ → its products* (Mo–Cl parted)", "doubts": ["Some of these results are doubtful; see the notes after them."], "r²SCAN+rVV10": {"reaction_energy_eV": -5.72}, "notes_on_the_results": {"doubts": ["No barrier was found.", "That nothing hinders its way from the gas is the learned potential's finding alone.", "The search moved inhibitors by up to 2.5 Å across the face, and the energies include that. No barrier to those moves was calculated, so the layer may block more than this shows."]}}], "notes_on_the_results": {"doubts": ["The bound precursor is partly or wholly an ion, with no bond to the face or the layer. Such ions repel, so this binding holds only for about one to a cell, and doesn't show that they would fill the sites. No hybrid checked that transfer of charge, which semilocal functionals tend to overstate."]}}, "HfO₂": {"note": "These take the layer as given, though r²SCAN+rVV10 doesn't show it to stay at 550 °C.", "cell": "1.19 nm², with 139 atoms in the slab and its layer, 1×1 k-points and a cutoff of 540 eV", "whole_molecule": {"held_by": "hydrogen bonding of its Cl to the face's H", "shortest_distances_Å": {"its Cl to the face's H": 2.35}, "height_of_its_Mo_above_the_undisturbed_layer's_highest_heavy_atom_Å": -0.6, "bader_charge_of_the_bound_molecule_e": -0.4, "binding_energy_eV": {"r²SCAN+rVV10": -0.79, "rev-vdW-DF2": -0.58, "optB88-vdW": -0.91, "HSE06-D3(BJ)": -0.89, "spread": "0.33 eV (42%)"}, "vibrations": "estimated", "desorption": {"log10_prefactor_per_second_at_400_C": 16.5, "log10_rate_constant_per_second": {"r²SCAN+rVV10": [10.3, 11.7, 12.6], "rev-vdW-DF2": [12.3, "at once", "at once"], "optB88-vdW": [9.2, 10.9, 11.9], "HSE06-D3(BJ)": [9.3, 11.0, 12.0], "spread": [3.1, null, null]}}}, "other_reactions": [{"equation": "MoCl₅ → MoCl₄* + Cl*", "doubts": ["Some of these results are doubtful; see the notes after them."], "r²SCAN+rVV10": {"reaction_energy_eV": -2.18}, "notes_on_the_results": {"doubts": ["Its saddle wasn't followed down to the reactants and the products.", "The search drew one of the face's own O atoms 2.1 Å up in the products, and the energies include that. No barrier to that was calculated.", "Other bonds changed too, or an inhibitor was pushed up, and the energies include that."]}}, {"equation": "O–[C₄H₁₂NSi]* + MoCl₅ → O–MoCl₄* + [C₄H₁₂NSi]Cl, where the inhibitor's group is in square brackets", "doubts": ["Some of these results are doubtful; see the notes after them."], "r²SCAN+rVV10": {"reaction_energy_with_the_by_product_in_the_gas_eV": -0.47}, "notes_on_the_results": {"doubts": ["Its saddle wasn't followed down to the reactants and the products.", "Other bonds changed too, or an inhibitor was pushed up, and the energies include that."]}}]}}, "precursor_on_a_layer_with_one_molecule_missing": {"Mo(110)": {"note": "These take the layer as given, though r²SCAN+rVV10 doesn't show it to stay at 250 or 400 or 550 °C.", "cell": "1.54 nm², with 140 atoms in the slab and its layer, 2×2 k-points and a cutoff of 510 eV", "doubts": ["Some of these results are doubtful; see the notes after them."], "not_searched": ["No further reaction was searched, since in the learned potential the precursor reacts freely with the face itself."], "whole_molecule": {"held_by": "bonding of its Mo to the face's Mo and bonding of its Cl to the face's Mo", "shortest_distances_Å": {"its Mo to the face's Mo": 2.57}, "height_of_its_Mo_above_the_undisturbed_layer's_highest_heavy_atom_Å": -2.6, "bader_charge_of_the_bound_molecule_e": -2.18, "binding_energy_eV": {"r²SCAN+rVV10": -6.86, "rev-vdW-DF2": -6.37, "optB88-vdW": -6.38, "spread": "0.49 eV (7%)"}, "vibrations": "estimated", "desorption": {"log10_prefactor_per_second_at_400_C": 18.1, "log10_rate_constant_per_second": {"r²SCAN+rVV10": [-46.7, -32.2, -23.1], "rev-vdW-DF2": [-42.0, -28.6, -20.1], "optB88-vdW": [-42.1, -28.6, -20.1], "spread": [4.7, 3.6, 3.0]}}}, "fastest_reaction_by_r²SCAN+rVV10_at_400_C": {"equation": "MoCl₅ → MoCl₄* + Cl*", "doubts": ["Some of these results are doubtful; see the notes after them."], "sort": "scission of its Mo–Cl bond", "vibrations": "from the clean face and estimated", "notes_on_the_results": {"doubts": ["No barrier was found on the path to its product, so its rate is an upper limit.", "That nothing hinders its way from the gas is the learned potential's finding alone.", "Other bonds changed too, or an inhibitor was pushed up, and the energies include that."]}}, "other_reactions": [{"equation": "MoCl₅ → its products* (Mo–Cl parted)", "doubts": ["Some of these results are doubtful; see the notes after them."], "notes_on_the_results": {"doubts": ["No barrier was found.", "That nothing hinders its way from the gas is the learned potential's finding alone."]}}], "notes_on_the_results": {"doubts": ["The search moved inhibitors by up to 2.3 Å across the face, and the energies include that. No barrier to those moves was calculated, so the layer may block more than this shows."]}}, "HfO₂": {"note": "These take the layer as given, though r²SCAN+rVV10 doesn't show it to stay at 550 °C.", "cell": "1.19 nm², with 122 atoms in the slab and its layer, 1×1 k-points and a cutoff of 540 eV", "doubts": ["Some of these results are doubtful; see the notes after them."], "whole_molecule": {"held_by": "bonding of its Cl to the face's Hf and hydrogen bonding of its Cl to the face's H", "shortest_distances_Å": {"its Cl to the face's H": 2.33, "its Cl to the face's Hf": 3.02}, "height_of_its_Mo_above_the_undisturbed_layer's_highest_heavy_atom_Å": -2.2, "bader_charge_of_the_bound_molecule_e": -0.27, "binding_energy_eV": {"r²SCAN+rVV10": -0.95, "rev-vdW-DF2": -0.74, "optB88-vdW": -1.05, "HSE06-D3(BJ)": -1.11, "spread": "0.37 eV (39%)"}, "vibrations": "estimated", "desorption": {"log10_prefactor_per_second_at_400_C": 19.1, "log10_rate_constant_per_second": {"r²SCAN+rVV10": [10.5, 12.4, "at once"], "rev-vdW-DF2": [12.5, "at once", "at once"], "optB88-vdW": [9.5, 11.7, 13.0], "HSE06-D3(BJ)": [8.9, 11.2, 12.6], "spread": [3.6, null, null]}}}, "fastest_reaction_by_r²SCAN+rVV10_at_400_C": {"equation": "O–H* + MoCl₅ → O–MoCl₄* + HCl", "doubts": ["Some of these results are doubtful; see the notes after them."], "sort": "exchange of its Cl with the face's O–H", "lengths_at_its_top_Å": {"O–H, parting": 1.31, "H–Cl, forming": 1.49, "Mo–O, forming": 1.73}, "reaction_energy_with_the_by_product_in_the_gas_eV": {"r²SCAN+rVV10": -1.33, "rev-vdW-DF2": -1.16, "optB88-vdW": -1.39, "HSE06-D3(BJ)": -1.72, "spread": "0.56 eV (42%)"}, "desorption_barrier_of_the_by_product_eV": {"r²SCAN+rVV10": 0.44, "rev-vdW-DF2": 0.37, "optB88-vdW": 0.45, "HSE06-D3(BJ)": 0.49, "spread": "0.12 eV (27%)"}, "vibrations": "estimated", "notes_on_the_results": {"doubts": ["Its saddle wasn't followed down to the reactants and the products.", "Other bonds changed too, or an inhibitor was pushed up, and the energies include that."]}}, "other_reactions": [{"equation": "MoCl₅ → MoCl₄* + Cl*", "doubts": ["Some of these results are doubtful; see the notes after them."], "notes_on_the_results": {"doubts": ["Its top is a constrained structure, and no saddle.", "At 400 °C its product mostly falls back.", "No top was located before its product, and none is given. A constrained structure beyond that product stands in for one in its rates, which would be about the same without it.", "Other bonds changed too, or an inhibitor was pushed up, and the energies include that."]}}, {"equation": "O–[C₄H₁₂NSi]* + MoCl₅ → O–MoCl₄* + [C₄H₁₂NSi]Cl, where the inhibitor's group is in square brackets", "doubts": ["Some of these results are doubtful; see the notes after them."], "r²SCAN+rVV10": {"reaction_energy_with_the_by_product_in_the_gas_eV": -0.78}, "notes_on_the_results": {"doubts": ["Other bonds changed too, or an inhibitor was pushed up, and the energies include that."]}}], "notes_on_the_results": {"doubts": ["D3's coefficients for Mo switch near these structures, by a step of about 0.12 eV for each such atom, so HSE06-D3(BJ)'s values are less sure."]}}}, "comparison": {"about": "These are calculated steps on ideal slabs, and no forecast of whether or where a film grows, even where the methods agree. A rule that we built on such steps called 22 of 50 published cases of selective deposition rightly (44%), where always saying “no selectivity” gets 25. What follows comes from the same states as the rates above. The precursor's uptake is how often an empty site gains it for at least a second. Where the bound molecule stays that long, every collision is assumed to count, less any that a calculated saddle before that state turns back. Otherwise it's the collisions times the chance of its likeliest reaction that leaves its central atom there. It has a range where a product can fall back or carry that atom off, or where the whole molecule, if it ignored its neighbours, would fill most sites but leaves within a second, as the further step that uses that state up takes a second or no time. Where r²SCAN+rVV10 has a by-product leave within that second, its calculated exit is the further step, and gives no range. By our own criterion the inhibitor stays where a lone molecule takes the layer's form within 100 s at 100 Pa, and then can't return to the gas within a second. A form that loses an H to a metal, or an acidic one to a bare metallic nitride's N or a metal's adsorbed O (whose hop to the metal is assumed), stays instead unless it's over 0.2 eV uphill in free energy, with that H adsorbed or gone as H₂ at 0.1 Pa, and always where we lack the H's energy. The layer is then taken to be complete, unless heat removes one of its molecules, or takes one over the top of a scission on a metal (other than a β hydrogen's), within a second, which may only thin it, and the precursor then has no rate. Nor has it where a form that wouldn't last crosses such a top, or loses one of two fragments other than H, sooner than it returns to the gas. Otherwise, where no form stays the surface is taken to be clean, though a few molecules may still break there, and where only another form does, whose layer wasn't calculated, the precursor has no rate. A layer is full by our own cut-off on what a further molecule gains, and a missing molecule's site is as it was before the inhibitor came. Further bonds, cross-links and reactions of a molecule's leftover ligands are left out, and only a few sorts of loss were searched. A form that has given off a by-product is assumed not to return, though on a hydroxylated oxide it might, by taking a neighbouring OH's proton.", "the_inhibitor's_fate": {"Mo(110)": {"note": "These leave out a possible way of decomposing, which wasn't searched.", "r²SCAN+rVV10": ["thins or decomposes", "thins or decomposes", "thins or decomposes"], "rev-vdW-DF2": ["thins or decomposes", "thins or decomposes", "thins or decomposes"], "optB88-vdW": ["thins or decomposes", "thins or decomposes", "thins or decomposes"]}, "HfO₂": {"r²SCAN+rVV10": ["stays", "stays", "thins or decomposes"], "rev-vdW-DF2": ["stays", "thins or decomposes", "thins or decomposes"], "optB88-vdW": ["stays", "stays", "thins or decomposes"], "HSE06-D3(BJ)": ["stays", "stays", "thins or decomposes"], "ωB97M-V": ["stays", "stays", "thins or decomposes"]}}, "log10_of_the_precursor's_uptake_on_Mo(110)_over_that_on_HfO₂": {"without the inhibitor": {"r²SCAN+rVV10": [0.0, 0.0, 0.0], "rev-vdW-DF2": [0.0, 0.0, 0.0], "optB88-vdW": [0.0, 0.0, 0.0], "spread": [0.0, 0.0, 0.0]}}, "at_400_C": {"the inhibitor": "By r²SCAN+rVV10, on Mo(110) the inhibitor thins or decomposes, and on HfO₂ it stays. On Mo(110) heat breaks up a better-held molecule of the layer in very roughly 10^-11 s (C₆H₁₇N₂Si* → CH₂* + C₅H₁₅N₂Si*, -0.4 eV), though its fragments may rejoin. What that leaves can differ from the calculated gap. On HfO₂ heat removes a better-held molecule of the layer in about 10^0 s (C₄H₁₂NOSi* + H* → C₄H₁₃NOSi, +2.6 eV). What that leaves can differ from the calculated gap. On HfO₂ one more molecule would still lower the free energy, by about 0.7 eV, so a real layer may be denser, and may block better. On HfO₂ each of its molecules keeps a reactive group on its Si, whose further reactions are left out. By rev-vdW-DF2, on HfO₂ it thins or decomposes.", "without the inhibitor": "By r²SCAN+rVV10, on Mo(110) the precursor binds by 6.8 eV and stays, and is assumed to be taken up at every collision, which is an upper limit, as any barrier on its way in is left out. On HfO₂ the precursor binds by 2.9 eV and stays, and is assumed to be taken up at every collision, which is an upper limit, as any barrier on its way in is left out. On HfO₂ the face has to rearrange to reach its bound state. Its calculated uptake is within tenfold on the two by all 3 methods. It's over 1 s⁻¹ on both by all 3 methods."}}, "run_times": {"about": "Measured hours of all the calculations that this pair draws on, most of which other records share. A card is a GPU.", "programs": ["dft", "dft", "PET-MAD-S 1.6.0", "simple-dftd3 1.7"], "r²SCAN+rVV10": {"core_hours": 1761.74, "card_hours": 1.32}, "rev-vdW-DF2": {"core_hours": 118.28}, "optB88-vdW": {"core_hours": 121.65}, "HSE06-D3(BJ)": {"core_hours": 117.35, "card_hours": 0.28}, "ωB97M-V": {"core_hours": 87.04, "card_hours": 0.48}, "searches, and other runs": {"core_hours": 600.21, "card_hours": 0.28}}}